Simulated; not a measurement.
{"formula": "Sr2YCu2CoO7", "space_group": "Ima2", "property": "altermagnetism and spin splitting", "method": {"name": "r²SCAN+U (U = 2.3 eV on Co)", "program": "dft", "known_error": "Its classing of a given order agreed with a second analysis for all 137 antiferromagnets in our tests, and r²SCAN overstated the largest splitting by 40% in the one metal that we set against photoemission (Yang et al., arXiv:2405.12575)."}, "notes": ["In the calculated order, spins are opposed in all of the Cu–Cu pairs at 3.27 Å and in all of the Co–Co pairs at 3.39 Å. The real crystal's pattern can be another.", "A mean splitting is over a k-mesh with points where symmetry allows no splitting, which in our tests made it typically 5% too low, and can hide most of a small one.", "The search can miss an order that alternates from cell to cell, which would be no altermagnet. In our tests on 166 altermagnets that such a search had put below all other sorts of order, a missed one cut that lead by over 25% in a quarter of them, and lay below the altermagnet in two.", "The remaining notes are on the crystal's structure and ground state.", "r²SCAN binds monovalent Cu in oxides too weakly against divalent Cu and the metal, by about 0.1 eV for each Cu atom in our test against measurement. So it makes Cu₂O unstable against CuO and Cu, though the real one is stable.", "r²SCAN+U can choose the wrong magnetic order, or give one to a crystal that really has none."], "caution": "The crystal's structure or ground state is in some doubt; see the notes after the results.", "values": {"is_altermagnet": true, "largest_spin_moment_within_a_sphere_μB": 2.75, "wave_type": "d", "mean_splitting_in_the_top_1_eV_of_filled_states_eV": 0.018, "mean_splitting_in_the_bottom_1_eV_of_empty_states_eV": 0.002, "largest_splitting_in_those_filled_states_eV": 0.105, "is_clearly_below_other_sorts_of_order": true, "best_other_order_less_best_altermagnet_meV_per_magnetic_atom": 2.6}, "structure": {"cell": {"a": 22.829, "b": 5.439, "c": 5.384}, "sites": [["Sr", "8c", 0.1514, 0.0094, 0], ["Y", "4a", 0, 0, 0.0011], ["Cu", "8c", 0.0716, 0.5001, 0.0016], ["Co", "4b", 0.25, 0.5609, 0.9625], ["O", "4b", 0.25, 0.6146, 0.6078], ["O", "8c", 0.062, 0.2466, 0.2484], ["O", "8c", 0.0647, 0.7475, 0.2543], ["O", "8c", 0.1745, 0.0335, 0.516]], "relaxed_in": "r²SCAN+U (U = 2.3 eV on Co)", "starting_structure": "a calculated one from the Materials Project"}, "ground_state": {"method": "r²SCAN+U", "program": "dft", "energy_above_hull_meV_per_atom": 9, "magnetic_order": "antiferromagnetic"}, "notes_on_the_results": {"notes": ["It is an altermagnet, of d-wave type. No translation or inversion takes one spin's atoms to the other's, but a twofold rotation does. So the two spins' bands are split, with a sign that changes across two surfaces through Γ. Of the orders that were searched, the best that isn't an altermagnet lies 5.3 meV per Cu or Co atom higher. That compares the best order of each sort on the structure and k-points of the search's rougher runs, and so leaves out what each gains by relaxing. Some planes of its magnetic atoms lie 4.1 Å apart, and with the spins reversed in every other period across those it would be no altermagnet. With no atom moved, that order lies 2.6 meV per Cu or Co atom higher. The energy that is given for the best other order counts that one too.", "The splittings leave out spin–orbit coupling, and are between each band and the same band of the other spin at its k-point. The largest splitting found in the top 1 eV of the filled states is 0.10 eV, between −0.88 and −0.77 eV from the valence top, at a point near k = (1, 0.14, 0.14). Bands are paired in order of energy, which understates a splitting where they cross. Here k is in the reciprocal axes of the conventional cell.", "The remaining notes are on the crystal's structure and ground state.", "The crystal has moments on Cu, which has no U, and in our tests on such compounds the gap in r²SCAN+U was typically a third of HSE06's."]}, "run_times": {"this_property": ["r²SCAN+U single point, 2 runs (spin-polarised): 30 s (26 atoms, 64 k-points) and 63 s (52 atoms, 32 k-points) on 16 vCPUs (AMD EPYC)."]}}